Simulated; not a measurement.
{"formula": "La5ScMg2", "space_group": "I4/mmm", "property": "a calculation that gave no result", "of": {"calculation": "magnetocrystalline anisotropy", "settings": {"functional": "r2SCAN", "self-consistent": false}}, "method": {"name": "magnetocrystalline anisotropy, for the crystal as relaxed in r²SCAN", "program": "dft"}, "caution": "The crystal's structure or ground state is in some doubt; see the notes after the results.", "structure": {"cell": {"a": 8.191, "c": 7.817}, "sites": [["La", "2a", 0, 0, 0], ["La", "8f", 0.25, 0.25, 0.25], ["Sc", "2b", 0, 0, 0.5], ["Mg", "4c", 0, 0.5, 0]], "relaxed_in": "r²SCAN", "starting_structure": "a calculated one from the Alexandria database"}, "ground_state": {"method": "r²SCAN", "program": "dft", "energy_above_hull_meV_per_atom": 94, "magnetic_order": "antiferromagnetic", "kind_of_order_is_decided_in_this_method": false}, "notes_on_the_results": {"notes": ["The anisotropy is not settled, since the spins' response to spin–orbit coupling could not be solved.", "The remaining notes are on the crystal's structure and ground state.", "The magnetic order is undecided, since the lowest states are too close to rank with confidence. Only some starts reach its moments, and DFT often gives such a metal moments that the real one lacks, so this one's may not be real."]}, "run_times": {"this_calculation": ["r²SCAN single point with force-theorem magnetic anisotropy, stopped by an error (16 atoms, 5×5×5 k-mesh, spin-polarised): 4.2 min on 16 vCPUs (Intel Xeon)."]}}